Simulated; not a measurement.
{"formula": "BaTeF6", "space_group": "Fdd2", "property": "Seebeck coefficient against doping and temperature", "of": {"carriers": "electrons"}, "method": {"name": "Boltzmann equation at a constant relaxation time, on HSE06's bands with spin–orbit coupling, as our own script fitted them to its levels and r²SCAN's", "program": "The DFT code and BoltzTraP2 26.3.1", "known_error": "In our only tests with gaps over 1 eV in r²SCAN, on three oxides and TiCoSb, whose gaps reach 2.2 eV, it fell short of all 14 measured coefficients, typically by a third."}, "notes": ["BoltzTraP2 interpolated the bands from 49 k-points that symmetry leaves distinct, and misses further points near the edges by about 4 meV.", "Each mass is that of one parabolic band with as many electrons and the same conductivity or Seebeck coefficient.", "The values without an axis are for grains of all orientations side by side.", "While one sign of carrier conducts, the coefficient depends on how the relaxation time changes with energy, and not on its length. The second set of values has scattering in proportion to the density of states, which in doped crystals missed measurements by more, nearly always falling short, and sometimes had the wrong sign.", "The highest power factor is sought among the dopings of 10¹⁷ to 10²¹ per cm³ that give the coefficient the carriers' own sign, and leave the Fermi level within 0.5 eV of the gap.", "Doping only moves the Fermi level in the static crystal's bands, which is crude at 10²¹ per cm³. Phonon drag and polarons are left out, and whether the crystal can be so doped or so heated isn't calculated.", "The remaining notes are on the crystal's structure and ground state.", "The gap of a halide in r²SCAN is typically 25 to 35% too narrow, by our tests.", "With spin–orbit coupling a gap in r²SCAN is usually too narrow, so it needn't be nearer the real one than the gap without."], "caution": "The crystal's structure or ground state is in some doubt; see the notes after the results.", "structure": {"cell": {"a": 15.105, "b": 15.254, "c": 8.956}, "sites": [["Ba", "16b", 0.0766, 0.116, 0], ["Te", "16b", 0.1061, 0.1433, 0.5613], ["F", "16b", 0.0053, 0.1584, 0.7067], ["F", "16b", 0.0186, 0.3932, 0.7512], ["F", "16b", 0.0848, 0.2657, 0.4949], ["F", "16b", 0.0831, 0.4482, 0.4594], ["F", "16b", 0.0901, 0.4572, 0.9697], ["F", "16b", 0.1096, 0.2992, 0.9553]], "relaxed_in": "r²SCAN", "starting_structure": "a measured one from the Crystallography Open Database"}, "values": {"net_doping_per_cm3": [1e+18, 1e+19, 1e+20, 1e+21], "seebeck_coefficient_microvolt_per_K": {"300 K": [-654, -456, -261, -84], "600 K": [-717, -519, -320, -123], "900 K": [-748, -549, -351, -151]}, "seebeck_coefficient_with_scattering_by_density_of_states_microvolt_per_K": {"300 K": [-597, -399, -208, -53], "600 K": [-681, -483, -286, -97], "900 K": [-721, -523, -325, -128]}, "seebeck_coefficient_by_axis_microvolt_per_K": {"a": {"300 K": [-671, -473, -277, -89], "600 K": [-718, -520, -320, -115], "900 K": [-739, -540, -341, -136]}, "b": {"300 K": [-627, -429, -234, -75], "600 K": [-702, -504, -306, -115], "900 K": [-741, -543, -345, -149]}, "c": {"300 K": [-661, -463, -266, -83], "600 K": [-734, -535, -338, -148], "900 K": [-771, -573, -375, -179]}}, "conductivity_over_relaxation_time_1e18_per_ohm_m_s": {"300 K": [0.0057, 0.057, 0.55, 4.1], "600 K": [0.0038, 0.038, 0.37, 3.0], "900 K": [0.0027, 0.027, 0.27, 2.2]}, "conductivity_over_relaxation_time_by_axis_1e18_per_ohm_m_s": {"a": {"300 K": [0.0077, 0.077, 0.76, 6.5], "600 K": [0.0056, 0.055, 0.55, 4.5], "900 K": [0.0039, 0.039, 0.38, 3.1]}, "b": {"300 K": [0.0058, 0.057, 0.53, 3.2], "600 K": [0.0032, 0.032, 0.31, 2.3], "900 K": [0.0022, 0.022, 0.21, 1.7]}, "c": {"300 K": [0.0037, 0.036, 0.36, 2.7], "600 K": [0.0026, 0.026, 0.26, 2.2], "900 K": [0.0021, 0.021, 0.2, 1.8]}}, "fermi_level_above_the_conduction_band_bottom_eV": {"300 K": [-0.14, -0.08, -0.02, 0.08], "600 K": [-0.33, -0.21, -0.09, 0.05], "900 K": [-0.55, -0.37, -0.19, 0.01]}, "conductivity_mass_in_electron_masses": {"300 K": [4.9, 5.0, 5.1, 6.8], "600 K": [7.4, 7.4, 7.6, 9.4], "900 K": [10, 10, 11, 13]}, "seebeck_mass_in_electron_masses": {"300 K": [3.5, 3.5, 3.4, 2.9], "600 K": [2.8, 2.8, 2.8, 2.3], "900 K": [2.4, 2.4, 2.4, 2.1]}, "highest_power_factor_over_relaxation_time_1e10_W_per_m_K2_s": {"300 K": 4.6, "600 K": 5.6, "900 K": 5.5}, "doping_at_that_power_factor_per_cm3": {"300 K": 3e+20, "600 K": 4e+20, "900 K": 6e+20}, "seebeck_coefficient_at_that_power_factor_microvolt_per_K": {"300 K": -174, "600 K": -192, "900 K": -194}, "gap_of_these_bands_eV": 6.91}, "ground_state": {"method": "r²SCAN", "program": "dft", "energy_above_hull_meV_per_atom": 0, "magnetic_order": "none"}, "notes_on_the_results": {"notes": ["The bands are r²SCAN's, corrected by a fit to HSE06's own levels at 53 k-points. Near the edges the fit misses a point that is left out of it by about 21 meV, on average.", "The bands have a gap of 6.91 eV, against a gap of 5.83 eV in r²SCAN with spin–orbit coupling.", "Within 0.3 eV of their bottom, the conduction bands have minima at a point near k = (0, 0.43, 0) (2 valleys, in one spin–orbit branch), at the zone-boundary point k = (0, 1, 0) (one valley, in one spin–orbit branch, 0.08 eV higher), at a point near k = (0.02, 0.45, 0.35) (4 valleys, in one spin–orbit branch, 0.18 eV higher), at the zone-boundary point k = (0.5, 0.5, 0.5) (one valley, in one spin–orbit branch, 0.22 eV higher) and further off at other points. Here k is in the reciprocal axes of the conventional cell. Near the valence band's top the fit misses one of HSE06's own levels by 99 meV. Valleys with a barrier of under 15 meV between them count as one. Where the coupling parts the spins, a valley that is named for a point may lie beside it.", "The remaining notes are on the crystal's structure and ground state.", "The ground state's band edges weren't searched for again with spin–orbit coupling, so its gap with that may be too wide."]}, "run_times": {"this_property": ["r²SCAN+SOC single point with band energies, 4 runs (32 atoms, 3×3×3 k-mesh): from 21 s (bands at 5 k-points) to 99 s (bands at 41 k-points) on 16 vCPUs (AMD EPYC), summing to 4.1 min.", "Gaussian-process model of a hybrid's correction to the bands, 5 runs: 1 to 3 s each on 4 vCPUs (Intel Xeon), summing to 10 s.", "HSE06+SOC single point with band energies, 8 runs (32 atoms, 2×2×2 k-mesh, bands at 6 k-points, light settings): 2.1 to 2.7 min each on 32 vCPUs (AMD EPYC), summing to 19 min.", "BoltzTraP2, band interpolation and Boltzmann transport (32 atoms, 48 bands, 49 irreducible k-points): 8 s on 4 vCPUs (Intel Xeon).", "BoltzTraP2, band interpolation and search for valleys (32 atoms, 48 bands, 49 irreducible k-points): 3 s on 4 vCPUs (Intel Xeon).", "Together these used 11 vCPU-hours."]}}